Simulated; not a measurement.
{"formula": "TlMnCr2O8", "space_group": "C2/m", "property": "altermagnetism and spin splitting", "method": {"name": "r²SCAN+U (U = 1.7 eV on Mn and 1 eV on Cr)", "program": "dft", "known_error": "Its classing of a given order agreed with a second analysis for all 137 antiferromagnets in our tests, so it is as sure as the calculated order and structure."}, "notes": ["These values belong to the calculated collinear order, which may well not be the real one, and another order would have others.", "In the calculated order, spins are opposed in half of the Mn–Mn pairs at 5.22 Å and in all at 5.43 Å. The real crystal's pattern can be another.", "The values leave out spin–orbit coupling.", "The remaining notes are on the crystal's structure and ground state.", "In our tests on oxides, the gap in r²SCAN with a U missed measured ones by 0.5 eV on average, and was about as often too wide as too narrow.", "r²SCAN+U can choose the wrong magnetic order, or give one to a crystal that really has none."], "structure": {"cell": {"a": 8.92, "b": 5.428, "c": 7.77, "beta": 93.17}, "sites": [["Tl", "2a", 0, 0, 0], ["Mn", "2c", 0, 0, 0.5], ["Cr", "4i", 0.3771, 0, 0.6987], ["O", "4i", 0.2381, 0, 0.558], ["O", "4i", 0.3212, 0, 0.891], ["O", "8j", 0.0178, 0.2453, 0.3251]], "relaxed_in": "r²SCAN+U (U = 1.7 eV on Mn and 1 eV on Cr)", "starting_structure": "a calculated one from the Alexandria database"}, "values": {"is_altermagnet": false, "largest_spin_moment_within_a_sphere_μB": 3.29}, "ground_state": {"method": "r²SCAN+U", "program": "dft", "energy_above_hull_meV_per_atom": 23, "magnetic_order": "antiferromagnetic"}, "notes_on_the_results": {"notes": ["It isn't an altermagnet, since a translation takes one spin's atoms to the other's, which makes the two spins' bands the same at every k-point. None of the orders that were searched is one."]}}